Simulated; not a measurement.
{"formula": "ZnGaF6", "space_group": "R-3", "property": "orbital make-up of the electronic states", "method": {"name": "r²SCAN, with Löwdin's projections of the states", "program": "our DFT code", "known_error": "In our tests on 61 crystals, our DFT code and VASP agreed within 0.05 eV on a centre and 1 point on a share nine times in ten, but another choice of orbitals often changes a share by 10 to 60% of itself, and typically moves a centre by 0.1 eV, or by 0.3 for an early metal's d and 0.7 for a metal's p."}, "notes": ["Our DFT code projects the states on free atoms' orbitals, made orthogonal by Löwdin's method, and our own script averages over energy, so counts and shares are approximate.", "A shell's centre is the mean energy of the middle 80% of its filled states, over all its element's atoms, and its marks are the means around their 10% and 90% points. Its count includes its share of the bonds, so a formally empty shell has one too.", "What a shell has below the lowest energy that is counted, as in the 2s bands of N, O and F, is left out, so its count can be short.", "In our tests against measurement (in arXiv:1505.05245 and arXiv:2007.11150), r²SCAN put the d states of Zn and Cd 1.6 to 3.2 eV too high.", "Energies are from the valence-band top, and states are counted down to −12 eV, or −17 for Zn 3d and Ga 4s. A shell may have gaps between its marks, so its centre is a mean and needn't be a level. Weight in a distant band can pull a mark far out, and the centre too.", "The shares of the highest filled and the lowest empty state are means over any states that are degenerate with them. Those within 0.3 eV can differ, since a flatter band nearby can outweigh that state.", "The rest of the states lies in shells that aren't named, such as most elements' outer s, or in no orbital, as between the atoms. Most metals' empty p shells aren't projected on, so their neighbours' counts and shares take in part of that weight.", "The remaining notes are on the crystal's structure and ground state.", "By the formula's charges, its anions' p bands have holes, which r²SCAN tends to spread too far. A real crystal would probably trap those, on single anions or between two, and so have a wider gap.", "r²SCAN can choose the wrong magnetic order, or give one to a crystal that really has none."], "caution": "The crystal's structure or ground state is in some doubt; see the notes after the results.", "values": {"filled_shells": {"Zn 3d": {"electrons_per_atom": 9.7, "centre_eV": -4.3, "lower_mark_eV": -5.6, "upper_mark_eV": -1.6}, "Ga 4s": {"electrons_per_atom": 0.4, "centre_eV": -5.4, "lower_mark_eV": -6.4, "upper_mark_eV": -2.5}, "Ga 4p": {"electrons_per_atom": 0.5, "centre_eV": -3.17, "lower_mark_eV": -5.2, "upper_mark_eV": -1.6}, "F 2p": {"electrons_per_atom": 5.6, "centre_eV": -1.87, "lower_mark_eV": -4.8, "upper_mark_eV": -0.5}}, "shares_within_0.3_eV_of_the_valence_band_top_percent": {"F 2p": 85, "Zn 3d": 14, "the rest": 1}, "shares_within_0.3_eV_of_the_conduction_band_bottom_percent": {"F 2p": 73, "Zn 3d": 25, "the rest": 2}, "shares_of_the_highest_filled_state_percent": {"F 2p": 77, "Zn 3d": 21, "the rest": 3}, "shares_of_the_lowest_empty_state_percent": {"F 2p": 73, "Zn 3d": 25, "Ga 4p": 1, "the rest": 1}, "other_spins_edge_below_the_valence_band_top_eV": 0.26, "other_spins_edge_above_the_conduction_band_bottom_eV": 6.27, "top_and_bottom_have_opposite_spins": false}, "structure": {"cell": {"a": 4.935, "c": 13.279}, "sites": [["Zn", "3a", 0, 0, 0], ["Ga", "3b", 0, 0, 0.5], ["F", "18f", 0.0046, 0.3711, 0.2486]], "relaxed_in": "r²SCAN", "starting_structure": "a calculated one from the Alexandria database"}, "ground_state": {"method": "r²SCAN", "program": "our DFT code", "energy_above_hull_meV_per_atom": 82, "magnetic_order": "ferromagnetic", "kind_of_order_is_decided_in_this_method": false}, "notes_on_the_results": {"notes": ["The remaining notes are on the crystal's structure and ground state.", "The magnetic order is undecided, since the lowest states are too close to rank with confidence.", "A distortion to a lower symmetry strains the crystal by up to 2.9% and shifts atoms by up to 0.05 Å, which is averaged out in the structure that is given."]}, "run_times": {"this_property": ["Our DFT code, r²SCAN single point with density of states (32 atoms, 192 k-points, 624-point k-mesh for the density of states, spin-polarised): 5.5 min on 16 vCPUs (AMD EPYC)."]}}